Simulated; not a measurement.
{"formula": "Ho2CrO6", "space_group": "C2/c", "property": "refractive index and optical absorption", "method": {"name": "r²SCAN by independent particles, moved to HSE06's gap, without excitons, local fields, phonons or spin–orbit coupling", "program": "our DFT code", "known_error": "We have no test with 4f electrons held in the core, and in our tests on 54 other crystals with direct gaps over 1.2 eV, it missed the refractive index measured below the gap by 3% on average."}, "notes": ["The 4f electrons of Ho are held in the core, so every transition from or to them is missing, and the real crystal can absorb light below these onsets.", "The chromate ion also absorbs light below this gap, by an excitation within the ion, so the gap is no edge of absorption. The onsets and the Abbe number are then too high, and the index too low.", "The onsets share the error of HSE06's gap. We have no test on chromates, and in our tests on 35 oxides of other early transition metals with wide gaps, HSE06 lay 1.0 eV above the measured edge of absorption on average.", "Coordinates of k are in the reciprocal axes of the conventional cell.", "The remaining notes are on the crystal's structure and ground state.", "Ho is calculated as trivalent, with its 4f electrons held in the core, so their moment and levels are left out. Its PAW file is pslibrary's, regenerated with an added f projector that was set by agreement with VASP.", "The gap in r²SCAN is usually too narrow, but the 4f levels that are left out, above all Pr's and Tb's, can really lie inside a wide gap, and make the real one narrower still."], "caution": "The crystal's structure or ground state is in some doubt; see the notes after the results.", "values": {"refractive_index_at_long_wavelengths": 2.25, "electronic_permittivity": 5.06, "refractive_index_at_589_nm": 2.36, "refractive_index_at_589_nm_by_polarisation": {"along b": 2.32, "at 3° from c": 2.33, "nearly perpendicular to the bc plane": 2.42}, "birefringence_at_long_wavelengths": 0.054, "birefringence_at_589_nm": 0.096, "abbe_number": 13, "onset_of_direct_absorption_at_1_per_μm_eV": 3.1, "onset_above_band_gap_eV": 0.06, "onset_of_direct_absorption_at_10_per_μm_eV": 3.3, "direct_absorption_at_589_nm_per_μm": 0, "efficiency_of_an_ideal_solar_cell_0.5_μm_thick_by_direct_absorption_percent": 3.6}, "structure": {"cell": {"a": 13.15, "b": 4.303, "c": 8.054, "beta": 108.65}, "sites": [["Ho", "8f", 0.1753, 0.0124, 0.086], ["Cr", "4e", 0, 0.4567, 0.25], ["O", "8f", -0.0006, 0.2286, 0.4138], ["O", "8f", 0.1063, 0.3259, 0.8069], ["O", "8f", 0.2406, 0.4685, 0.6216]], "relaxed_in": "r²SCAN", "starting_structure": "a calculated one from the Open Quantum Materials Database"}, "ground_state": {"method": "r²SCAN", "program": "our DFT code", "energy_above_hull_meV_per_atom": 35, "magnetic_order_without_4f_moments": "none"}, "notes_on_the_results": {"notes": ["Every transition is moved up by 1.04 eV, which makes the least direct gap 3.05 eV, as in HSE06. That is also its band gap.", "The transition across r²SCAN's least direct gap, at the zone-boundary point k = (1, 0, 0), is weak: its Kane energy 2|p|²/m is 0.11 eV, as a mean over polarisations. The first transition at that point whose mean Kane energy is 1 eV or more lies 2.70 eV higher.", "Some polarisation reaches 1 per μm at 3.05 eV, and at 3.17 eV all of them do, a spread of 0.12 eV. The first polarisation lies along c and the last along b, 90° apart.", "Up to 10 eV, the mean ε₂, smoothed by 0.1 eV, has peaks of 1.8 at 3.4 eV, 4.1 at 4.5 eV, 5.6 at 5.4 eV and 5.2 at 7.7 eV.", "Sunlight (AM1.5G) offers 1.6 mA/cm² above the band gap of 3.05 eV, of which a film 500 nm thick on a mirror, with no reflection at its front, absorbs 1.4. With only the radiative loss of a perfect absorber with that gap, a film's efficiency would be 3.6%.", "The remaining notes are on the crystal's structure and ground state.", "The crystal lies 35 meV per atom above another structure of this formula, one from our own calculations in space group P2_1/m."]}, "run_times": {"this_property": ["Our DFT code, HSE06 single point with band energies (18 atoms, 60 k-points, bands at 5 k-points): 4.2 min on 16 vCPUs (Intel Xeon).", "Our DFT code, r²SCAN single point with independent-particle optics (18 atoms, 100 k-points, 152 bands, k·p interpolation between the k-points): 2.7 min on 4 vCPUs (Intel Xeon).", "Our DFT code, r²SCAN single point with independent-particle optics (18 atoms, 100 k-points, 1 k-point for the optics, 55 empty bands): 51 s on 4 vCPUs (Intel Xeon).", "Together these used 81 vCPU-minutes."]}}